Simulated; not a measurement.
{"formula": "TaRuSe4", "space_group": "Pmn2_1", "property": "electric field gradients and quadrupole couplings", "method": {"name": "r²SCAN+rVV10", "program": "dft", "known_error": "In our tests on 74 crystals, none a known magnet or with a U, 83 quadrupole couplings lay typically 10% from the measured ones, but small ones can be far off, and in four salts with nearly degenerate d orbitals Fe's Mössbauer splittings were mostly 1.6 to 3 times too large."}, "notes": ["The gradients are for atoms at rest. Vzz is the tensor's principal value of largest size. A coupling is the size of eQVzz/h, for the isotope's tabulated quadrupole moment Q (Stone, IAEA, INDC(NDS)-0833, 2021). A site's number counts its element's sites in the structure's order.", "Spin–orbit coupling is left out, which can move the gradients at and beside Ta. In our tests it moved some heavy elements' by next to nothing, and Bi's in Bi₂Se₃ by over half.", "The gradients are those of the magnetic state, whose order, uneven filling of the orbitals or slight distortion can give a site a gradient or an asymmetry that the structure's symmetry forbids. Where it makes a site's atoms differ, the largest is given. An NQR line leaves out the hyperfine field of that order, which would split it.", "The remaining notes are on the crystal's structure and ground state.", "The magnetic orders were compared without spin–orbit coupling, which is strong on Ru, and can change which is lowest.", "r²SCAN+rVV10 can give a metal moments that are too large, or that the real one lacks, and can choose the wrong order."], "caution": "The crystal's structure or ground state is in some doubt; see the notes after the results.", "values": {"sites": {"Ru1": {"Vzz_1e21_V_per_m2": -8.89, "asymmetry": 0.57, "Vzz_axis": "towards a neighbouring Se", "isotope": "101Ru", "quadrupole_coupling_size_MHz": 98.9, "highest_NQR_line_MHz": 28.1}, "Ru2": {"Vzz_1e21_V_per_m2": -8.66, "asymmetry": 0.57, "Vzz_axis": "towards a neighbouring Se", "isotope": "101Ru", "quadrupole_coupling_size_MHz": 96.4, "highest_NQR_line_MHz": 27.4}, "Ta1": {"Vzz_1e21_V_per_m2": -13.6, "asymmetry": 0.01, "isotope": "181Ta", "quadrupole_coupling_size_MHz": 1046, "highest_NQR_line_MHz": 224}, "Ta2": {"Vzz_1e21_V_per_m2": -13.7, "asymmetry": 0.07, "isotope": "181Ta", "quadrupole_coupling_size_MHz": 1047, "highest_NQR_line_MHz": 224}, "Se1": {"Vzz_1e21_V_per_m2": -9.11, "asymmetry": 0.26}, "Se2": {"Vzz_1e21_V_per_m2": 14.9, "asymmetry": 0.15}, "Se3": {"Vzz_1e21_V_per_m2": -4.41, "asymmetry": 0.04}, "Se4": {"Vzz_1e21_V_per_m2": 15.0, "asymmetry": 0.16}, "Se5": {"Vzz_1e21_V_per_m2": -5.56, "asymmetry": 0.06}, "Se6": {"Vzz_1e21_V_per_m2": -17.4, "asymmetry": 0.05}, "Se7": {"Vzz_1e21_V_per_m2": -10.1, "asymmetry": 0.28}, "Se8": {"Vzz_1e21_V_per_m2": -16.8, "asymmetry": 0.13}}}, "structure": {"cell": {"a": 3.462, "b": 11.839, "c": 12.611}, "sites": [["Ru", "2a", 0, 0.0384, 0], ["Ru", "2a", 0, 0.2494, 0.4892], ["Ta", "2a", 0, 0.5517, 0.9972], ["Ta", "2a", 0, 0.7623, 0.4937], ["Se", "2a", 0, 0.0637, 0.3899], ["Se", "2a", 0, 0.184, 0.8546], ["Se", "2a", 0, 0.3504, 0.1074], ["Se", "2a", 0, 0.3939, 0.6361], ["Se", "2a", 0, 0.5609, 0.3848], ["Se", "2a", 0, 0.6951, 0.8541], ["Se", "2a", 0, 0.8529, 0.0991], ["Se", "2a", 0, 0.9072, 0.6354]], "relaxed_in": "r²SCAN+rVV10", "starting_structure": "a guess, made by putting other elements into another crystal's structure, and relaxing or resizing it with learned potentials"}, "ground_state": {"method": "r²SCAN+rVV10", "program": "dft", "energy_above_hull_meV_per_atom": 27, "magnetic_order": "ferrimagnetic", "kind_of_order_is_decided_in_this_method": false}, "notes_on_the_results": {"notes": ["By Löwdin's projections, Ru1's d orbitals hold 7.15 electrons, and dxy + dx²−y² − (dxz + dyz)/2 − dz² is −0.23, with z along the axis of Vzz; Ru2's d orbitals hold 7.15 electrons, and dxy + dx²−y² − (dxz + dyz)/2 − dz² is −0.23, with z along the axis of Vzz. These counts move charge from anions to cations, so they compare only between sites with like neighbours, and to about 0.03 electron. A positive imbalance makes Vzz more positive, but uneven p orbitals, which aren't counted, often outweigh it.", "At Ta1, Ta2, Se1, Se2, Se3, Se4, Se5, Se6, Se7 and Se8, a coarser mesh of k-points may change the gradient by up to a quarter, or by 0.04 × 10²¹ V/m² where it is small.", "The remaining notes are on the crystal's structure and ground state.", "The magnetic order is undecided, since the lowest states are too close to rank with confidence. Its opposed Ru moments are equal, as in an antiferromagnet, and it counts as ferrimagnetic only because no symmetry relates their sites.", "Spin–orbit coupling takes the ground state's density of states at the Fermi level from 0.23 to 0.15 per eV per atom."]}, "run_times": {"this_property": ["r²SCAN+rVV10 single point with electric field gradients, 2 runs (24 atoms, spin-polarised): 3.2 min (180 k-points) and 6.8 min (384 k-points) on 16 vCPUs (AMD EPYC).", "r²SCAN+rVV10 single point (24 atoms, 180 k-points, spin-polarised): 3.6 min on 16 vCPUs (AMD EPYC).", "Together these used 3.6 vCPU-hours."]}}